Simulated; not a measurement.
{"formula": "C14H14N2O4S", "space_group": "P-1", "property": "orbital make-up of the electronic states", "method": {"name": "r²SCAN+rVV10, with Löwdin's projections of the states", "program": "our DFT code", "known_error": "In our tests on 61 crystals, our DFT code and VASP agreed within 0.05 eV on a centre and 1 point on a share nine times in ten, but another choice of orbitals often changes a share by 10 to 60% of itself, and typically moves a centre by 0.1 eV, or by 0.3 for an early metal's d and 0.7 for a metal's p."}, "notes": ["Our DFT code projects the states on free atoms' orbitals, made orthogonal by Löwdin's method, and our own script averages over energy, so counts and shares are approximate.", "A shell's centre is the mean energy of the middle 80% of its filled states, over all its element's atoms, and its marks are the means around their 10% and 90% points. Its count includes its share of the bonds, so a formally empty shell has one too.", "Energies are from the valence-band top, and states are counted down to −12 eV. A shell may have gaps between its marks, so its centre is a mean and needn't be a level. Weight in a distant band can pull a mark far out, and the centre too.", "The shares of the highest filled and the lowest empty state are means over any states that are degenerate with them. Those within 0.3 eV can differ, since a flatter band nearby can outweigh that state.", "The rest of the states lies in shells that aren't named, such as most elements' outer s, or in no orbital, as between the atoms.", "The remaining notes are on the crystal's structure and ground state.", "In a crystal of molecules, the gap in r²SCAN+rVV10 was typically 35 to 45% narrower than by G₀W₀ in our tests."], "caution": "Some of these results are doubtful; see the notes after them.", "values": {"filled_shells": {"C 2p": {"electrons_per_atom": 2.8, "centre_eV": -4.68, "lower_mark_eV": -9.2, "upper_mark_eV": -1.1}, "H 1s": {"electrons_per_atom": 0.7, "centre_eV": -5.44, "lower_mark_eV": -9.8, "upper_mark_eV": -3.0}, "O 2p": {"electrons_per_atom": 4.6, "centre_eV": -3.83, "lower_mark_eV": -8.2, "upper_mark_eV": -1.8}, "N 2p": {"electrons_per_atom": 2.8, "centre_eV": -6.64, "lower_mark_eV": -9.9, "upper_mark_eV": -1.6}, "S 3p": {"electrons_per_atom": 1.5, "centre_eV": -7.51, "lower_mark_eV": -10.2, "upper_mark_eV": -4.3}}, "shares_within_0.3_eV_of_the_valence_band_top_percent": {"C 2p": 63, "N 2p": 25, "O 2p": 7, "H 1s": 3, "the rest": 1}, "shares_within_0.3_eV_of_the_conduction_band_bottom_percent": {"O 2p": 40, "C 2p": 29, "N 2p": 28, "the rest": 3}, "shares_of_the_highest_filled_state_percent": {"C 2p": 62, "N 2p": 26, "O 2p": 7, "H 1s": 3, "the rest": 2}, "shares_of_the_lowest_empty_state_percent": {"O 2p": 35, "C 2p": 33, "N 2p": 28, "the rest": 3}}, "structure": {"cell": {"a": 6.946, "b": 9.029, "c": 11.272, "alpha": 94.58, "beta": 97.67, "gamma": 105.73}, "sites": [["C", "2i", 0.0422, 0.0988, 0.3266], ["C", "2i", 0.1055, 0.7944, 0.5163], ["C", "2i", 0.0674, 0.3325, 0.5097], ["C", "2i", 0.1156, 0.9107, 0.6086], ["C", "2i", 0.2128, 0.2273, 0.3538], ["C", "2i", 0.2089, 0.5505, 0.9337], ["C", "2i", 0.232, 0.413, 0.9741], ["C", "2i", 0.2262, 0.3448, 0.445], ["C", "2i", 0.2746, 0.8073, 0.445], ["C", "2i", 0.2345, 0.8336, 0.9687], ["C", "2i", 0.2587, 0.686, 0.0116], ["C", "2i", 0.3079, 0.4072, 0.0963], ["C", "2i", 0.3337, 0.6807, 0.1326], ["C", "2i", 0.3575, 0.5459, 0.1742], ["H", "2i", -0.032, 0.9929, 0.744], ["H", "2i", 0.0794, 0.4231, 0.5816], ["H", "2i", 0.1997, 0.9059, 1.0404], ["H", "2i", 0.1512, 0.5477, 0.8392], ["H", "2i", 0.1147, 0.8114, 0.8907], ["H", "2i", 0.2584, 0.8784, 0.3723], ["H", "2i", 0.2489, 1.0101, 0.6303], ["H", "2i", 0.2903, 0.1789, 0.0693], ["H", "2i", 0.2736, 0.6934, 0.4041], ["H", "2i", 0.3587, 0.4442, 0.4658], ["H", "2i", 0.3747, 0.786, 0.1954], ["H", "2i", 0.4214, 0.8622, 0.5012], ["H", "2i", 0.3729, 0.9012, 0.9402], ["H", "2i", 0.4199, 0.5473, 0.2676], ["O", "2i", 0.0955, 0.2885, 0.7832], ["O", "2i", 0.2002, 0.1543, 0.9142], ["O", "2i", 0.4339, 0.083, 0.2493], ["O", "2i", 0.4173, 0.6363, 0.673], ["N", "2i", 0.1726, 0.2785, 0.8854], ["N", "2i", 0.3309, 0.2712, 0.135], ["S", "2i", 0.4122, 0.2362, 0.2721]], "relaxed_in": "r²SCAN+rVV10", "starting_structure": "a measured one from the Crystallography Open Database"}, "ground_state": {"method": "r²SCAN+rVV10", "program": "our DFT code", "energy_above_hull_meV_per_atom": 306, "magnetic_order": "none"}, "notes_on_the_results": {"notes": ["What a shell has below the lowest energy that is counted, as in the 2s bands of N, O and F, is left out, so its count can be short. That limit may run through a band here, so the marks and centres of S 3p may depend on it.", "The remaining notes are on the crystal's structure and ground state.", "Its volume ends 8% smaller than in the measured structure from which it began. The calculation leaves out thermal and zero-point expansion."]}, "run_times": {"this_property": ["Our DFT code, r²SCAN+rVV10 single point with density of states (70 atoms, 36 k-points, 315-point k-mesh for the density of states): 3.2 min on 16 vCPUs (AMD EPYC)."]}}